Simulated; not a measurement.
{"formula": "Lu3Ir", "space_group": "Pnma", "property": "electric field gradients and quadrupole couplings", "method": {"name": "r²SCAN", "program": "dft", "known_error": "These runs use's own PAW data, which differ from the ground state's."}, "notes": ["The gradients are for atoms at rest. Vzz is the tensor's principal value of largest size. A coupling is the size of eQVzz/h, for the isotope's tabulated quadrupole moment Q (Stone, IAEA, INDC(NDS)-0833, 2021). A site's number counts its element's sites in the structure's order.", "Spin–orbit coupling is left out, which can move the gradients at and beside Lu and Ir. In our tests it moved some heavy elements' by next to nothing, and Bi's in Bi₂Se₃ by over half."], "caution": "Some of these results are doubtful; see the notes after them.", "values": {"sites": {"Lu1": {"Vzz_1e21_V_per_m2": -20.2, "asymmetry": 0.41, "isotope": "175Lu", "quadrupole_coupling_size_MHz": 1702, "highest_NQR_line_MHz": 358}, "Lu2": {"Vzz_1e21_V_per_m2": -17.3, "asymmetry": 0.74, "isotope": "175Lu", "quadrupole_coupling_size_MHz": 1460, "highest_NQR_line_MHz": 294}, "Ir": {"Vzz_1e21_V_per_m2": 17.3, "asymmetry": 0.5, "Vzz_axis": "towards a neighbouring Lu", "isotope": "191Ir", "quadrupole_coupling_size_MHz": 342, "highest_NQR_line_MHz": 178}}}, "structure": {"cell": {"a": 7.08, "b": 8.796, "c": 6.298}, "sites": [["Lu", "4c", 0.0333, 0.25, 0.1153], ["Lu", "8d", 0.1765, 0.059, 0.6775], ["Ir", "4c", 0.3907, 0.25, 0.9694]], "relaxed_in": "r²SCAN", "starting_structure": "a calculated one from the Materials Project"}, "ground_state": {"method": "r²SCAN", "program": "dft", "energy_above_hull_meV_per_atom": 0, "magnetic_order": null}, "notes_on_the_results": {"notes": ["By Löwdin's projections in the DFT code, Ir's d orbitals hold 8.10 electrons, and dxy + dx²−y² − (dxz + dyz)/2 − dz² is 0.00, with z along the axis of Vzz. These counts move charge from anions to cations, so they compare only between sites with like neighbours, and to about 0.03 electron. A positive imbalance makes Vzz more positive, but uneven p orbitals, which aren't counted, often outweigh it.", "The gradient at Ir is less sure than the known error says.", "At Lu1 and Lu2, a coarser mesh of k-points may change the gradient by up to a quarter, or by 0.04 × 10²¹ V/m² where it is small."]}, "run_times": {"this_property": ["r²SCAN single point with electric field gradients (16 atoms, 490 k-points): 40 s on 16 vCPUs (Intel Xeon).", "r²SCAN single point with electric field gradients on a coarser k-mesh as a check (16 atoms, 240 k-points): 2.6 min on 4 vCPUs (Intel Xeon).", "r²SCAN single point (16 atoms, 240 k-points): 46 s on 16 vCPUs (AMD EPYC).", "Together these used 33 vCPU-minutes."]}}